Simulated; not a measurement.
{"formula": "FeRh3", "space_group": "I4/mmm", "property": "magnetic ground state among collinear orders", "method": {"name": "r²SCAN", "program": "dft", "known_error": "On metals of V to Ni other than oxides and halides in our tests, it told rightly whether a magnet has a net moment or is an antiferromagnet in 82 of 96, made strong magnets' net moments 14% too large on average, and gave moments to 13 of 22 that have no magnetic order. Its competing phases and elements may have used any of our builds. Put on one zero, their energies agreed within 0.13 meV per atom in nine of ten, but about one magnetic run in fifty ended in another state."}, "notes": ["The moments are spins alone, and a site's is that within a sphere whose radius is about 0.4 of its atom's shortest bond.", "A label such as Rh1 counts that element's sites, in the structure's order.", "r²SCAN puts the magnetic metals Cr, Fe and Co too low in energy beside many of their compounds, so one that has been made can seem unstable, most of all where that element is among its competing phases.", "Plain r²SCAN's moments in the antiferromagnetic metals that we tested were about right where the measured ones are large, but 1 to 2 μB too high where those are about 2 μB or less. Plain r²SCAN also gives moments, small or large, to many metals that have no magnetic order."], "caution": "Some of these results are doubtful; see the notes after them.", "values": {"magnetic_order": "antiferromagnetic", "kind_of_order_is_decided_in_this_method": true, "net_moment_μB_per_formula_unit": 0.0, "site_moments_μB": {"Fe": [3.33, -3.33], "Rh1": [0.31, -0.31, 0.0], "Rh2": [0.29, -0.29, 0.12, -0.12]}, "list_of_orders": [{"order": "the ground state's order (spins opposed in 1/4 of the Fe–Fe pairs at 3.79 Å, 1/4 at 4.61 Å and half at 5.36 Å)", "energy_meV_per_magnetic_atom": -39}, {"order": "parallel spins", "energy_meV_per_magnetic_atom": 0}, {"order": "spins opposed in none of the Fe–Fe pairs at 3.79 Å, all at 4.61 Å and none at 5.36 Å", "energy_meV_per_magnetic_atom": 0.9}, {"order": "spins opposed in half of the Fe–Fe pairs at 3.79 Å, half at 4.61 Å and all at 5.36 Å", "energy_meV_per_magnetic_atom": 3.1}, {"order": "spins opposed in all of the Fe–Fe pairs at 3.79 Å, half at 4.61 Å and none at 5.36 Å", "energy_meV_per_magnetic_atom": 66}]}, "structure": {"cell": {"a": 3.784, "c": 7.518}, "sites": [["Fe", "2a", 0, 0, 0], ["Rh", "2b", 0, 0, 0.5], ["Rh", "4d", 0, 0.5, 0.25]], "relaxed_in": "r²SCAN", "starting_structure": "a calculated one from the Open Quantum Materials Database"}, "ground_state": {"method": "r²SCAN", "program": "dft", "energy_above_hull_meV_per_atom": 27}, "notes_on_the_results": {"notes": ["By their coarse meshes of k-points, the list's energies can be several meV off.", "Another structure of this formula, one from the Materials Project in space group P6_3/mmc, lies 6 meV per atom below the crystal.", "Spins are opposed in 1/4 of the Fe–Fe pairs at 3.78 Å and in 1/4 at 4.61 Å. The spins form (101) layers 3.4 Å apart, two up and two down.", "This is the lowest state found from eight collinear starts. The list's distances and energies, per Fe, are from rougher runs with fewer k-points, on the structure relaxed from parallel spins. With the two compared states relaxed and with the full k-points, this state lies 37 meV per Fe below parallel spins. The list leaves out further states, from +7.6 up.", "By our own fit to the orders' energies, the couplings compete. So a non-collinear order, which this search leaves out, is likely to be lower."]}}